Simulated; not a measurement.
{"formula": "NiPd2Cu6", "space_group": "C2/m", "property": "electric field gradients and quadrupole couplings", "method": {"name": "r²SCAN", "program": "our DFT code", "known_error": "In our tests on 74 crystals, none a known magnet or with a U, 83 quadrupole couplings lay typically 10% from the measured ones, but small ones can be far off, and in four salts with nearly degenerate d orbitals Fe's Mössbauer splittings were mostly 1.6 to 3 times too large."}, "notes": ["The gradients are for atoms at rest. Vzz is the tensor's principal value of largest size. A coupling is the size of eQVzz/h, for the isotope's tabulated quadrupole moment Q (Stone, IAEA, INDC(NDS)-0833, 2021). A site's number counts its element's sites in the structure's order.", "The gradient at Pd is what is left of large parts that cancel. In our repeats of gradients over 0.3 × 10²¹ V/m² that passed our other checks, our DFT code's and VASP's sizes differed by over a quarter at 3 of 36 sites of Pd and 12 of 55 of Pt.", "The gradient at Ni is less sure than the known error says. In our repeats of gradients over 0.3 × 10²¹ V/m² that passed our other checks, our DFT code's and VASP's sizes differed by over a quarter at 17 of 48 sites of Ni and 12 of 44 of Ir, against 4% of all others.", "The gradients are those of the magnetic state, whose order, uneven filling of the orbitals or slight distortion can give a site a gradient or an asymmetry that the structure's symmetry forbids. Where it makes a site's atoms differ, the largest is given. An NQR line leaves out the hyperfine field of that order, which would split it.", "The remaining notes are on the crystal's structure and ground state.", "r²SCAN can give a metal moments that are too large, or that the real one lacks, and can choose the wrong order."], "caution": "Some of these results are doubtful; see the notes after them.", "structure": {"cell": {"a": 10.94, "b": 3.628, "c": 5.817, "beta": 108.38}, "sites": [["Ni", "2a", 0, 0, 0], ["Pd", "4i", 0.4429, 0, 0.6726], ["Cu", "4i", 0.1159, 0, 0.6763], ["Cu", "4i", 0.2236, 0, 0.3271], ["Cu", "4i", 0.3309, 0, 0.0014]], "relaxed_in": "r²SCAN", "starting_structure": "a calculated one from the Alexandria database"}, "values": {"sites": {"Ni": {"Vzz_1e21_V_per_m2": -2.71, "asymmetry": 0.5, "isotope": "61Ni", "quadrupole_coupling_size_MHz": 10.6, "highest_NQR_line_MHz": 5.51}, "Pd": {"Vzz_1e21_V_per_m2": 2.0, "asymmetry": 0.83, "isotope": "105Pd", "quadrupole_coupling_size_MHz": 31.9, "highest_NQR_line_MHz": 8.67}, "Cu1": {"Vzz_1e21_V_per_m2": -0.91, "asymmetry": 0.14, "Vzz_axis": "along b", "isotope": "63Cu", "quadrupole_coupling_size_MHz": 4.87, "highest_NQR_line_MHz": 2.44}, "Cu2": {"Vzz_1e21_V_per_m2": 0.97, "asymmetry": 0.74, "Vzz_axis": "at 22° to its shortest bond (to Cu)", "isotope": "63Cu", "quadrupole_coupling_size_MHz": 5.18, "highest_NQR_line_MHz": 2.82}, "Cu3": {"Vzz_1e21_V_per_m2": 0.71, "asymmetry": 0.17, "Vzz_axis": "along b", "isotope": "63Cu", "quadrupole_coupling_size_MHz": 3.76, "highest_NQR_line_MHz": 1.89}}}, "ground_state": {"method": "r²SCAN", "program": "our DFT code", "energy_above_hull_meV_per_atom": 45, "magnetic_order": "antiferromagnetic"}, "notes_on_the_results": {"notes": ["By Löwdin's projections, Cu1's d orbitals hold 9.79 electrons, and dxy + dx²−y² − (dxz + dyz)/2 − dz² is 0.00, with z along the axis of Vzz; Cu2's d orbitals hold 9.79 electrons, and dxy + dx²−y² − (dxz + dyz)/2 − dz² is 0.00, with z along the axis of Vzz; Cu3's d orbitals hold 9.79 electrons, and dxy + dx²−y² − (dxz + dyz)/2 − dz² is 0.00, with z along the axis of Vzz. These counts move charge from anions to cations, so they compare only between sites with like neighbours, and to about 0.03 electron. A positive imbalance makes Vzz more positive, but uneven p orbitals, which aren't counted, often outweigh it.", "At Ni and Pd, a coarser mesh of k-points may change the gradient by up to a quarter, or by 0.04 × 10²¹ V/m² where it is small.", "Where the asymmetry is near 1, Vzz's sign and axis say little."]}, "run_times": {"this_property": ["Our DFT code, r²SCAN single point with electric field gradients, 2 runs (18 atoms, spin-polarised): 2.0 min (432 k-points) and 3.2 min (880 k-points) on 16 vCPUs (AMD EPYC).", "Our DFT code, r²SCAN single point (18 atoms, 486 k-points, spin-polarised): 3.2 min on 16 vCPUs (AMD EPYC).", "Together these used 2.2 vCPU-hours."]}}